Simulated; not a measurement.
{"formula": "Ce3PuO7", "space_group": "Cmcm", "property": "electric field gradients and quadrupole couplings", "method": {"name": "r²SCAN+U (U = 1 eV on Ce and 1 eV on Pu)", "program": "dft", "known_error": "In our tests on 74 crystals, none a known magnet or with a U, 83 quadrupole couplings lay typically 10% from the measured ones, but small ones can be far off, and in four salts with nearly degenerate d orbitals Fe's Mössbauer splittings were mostly 1.6 to 3 times too large."}, "notes": ["The gradients are for atoms at rest. Vzz is the tensor's principal value of largest size. A coupling is the size of eQVzz/h, for the isotope's tabulated quadrupole moment Q (Stone, IAEA, INDC(NDS)-0833, 2021). A site's number counts its element's sites in the structure's order.", "Spin–orbit coupling is left out, which can move the gradients at and beside Ce and Pu. In our tests it moved some heavy elements' by next to nothing, and Bi's in Bi₂Se₃ by over half.", "The gradients are those of the magnetic state, whose order, uneven filling of the orbitals or slight distortion can give a site a gradient or an asymmetry that the structure's symmetry forbids. Where it makes a site's atoms differ, the largest is given. An NQR line leaves out the hyperfine field of that order, which would split it.", "The remaining notes are on the crystal's structure and ground state.", "r²SCAN+U can choose the wrong magnetic order, or give one to a crystal that really has none."], "caution": "The crystal's structure or ground state is in some doubt; see the notes after the results.", "values": {"sites": {"Ce1": {"Vzz_1e21_V_per_m2": null}, "Ce2": {"Vzz_1e21_V_per_m2": null}, "Pu": {"Vzz_1e21_V_per_m2": null}, "O1": {"Vzz_1e21_V_per_m2": -1.56, "asymmetry": 0.16, "Vzz_axis": "along a", "isotope": "17O", "quadrupole_coupling_size_MHz": 0.968, "highest_NQR_line_MHz": 0.289}, "O2": {"Vzz_1e21_V_per_m2": 1.16, "asymmetry": 0.11, "Vzz_axis": "along b", "isotope": "17O", "quadrupole_coupling_size_MHz": 0.716, "highest_NQR_line_MHz": 0.214}, "O3": {"Vzz_1e21_V_per_m2": 0.66, "asymmetry": 0.51, "Vzz_axis": "along b", "isotope": "17O", "quadrupole_coupling_size_MHz": 0.411, "highest_NQR_line_MHz": 0.118}, "O4": {"Vzz_1e21_V_per_m2": 1.11, "asymmetry": 0.28, "Vzz_axis": "at 61° to its shortest bond (to Pu)", "isotope": "17O", "quadrupole_coupling_size_MHz": 0.687, "highest_NQR_line_MHz": 0.203}}}, "structure": {"cell": {"a": 7.854, "b": 11.063, "c": 7.775}, "sites": [["Ce", "4a", 0, 0, 0], ["Ce", "8g", 0.2335, 0.2615, 0.25], ["Pu", "4b", 0, 0.5, 0], ["O", "4c", 0, 0.1353, 0.25], ["O", "4c", 0, 0.3996, 0.25], ["O", "4c", 0, 0.8641, 0.25], ["O", "16h", 0.2184, 0.3746, 0.5263]], "relaxed_in": "r²SCAN+U (U = 1 eV on Ce and 1 eV on Pu)", "starting_structure": "a calculated one from the Alexandria database"}, "ground_state": {"method": "r²SCAN+U", "program": "dft", "energy_above_hull_meV_per_atom": 32, "magnetic_order": "ferromagnetic", "kind_of_order_is_decided_in_this_method": false}, "notes_on_the_results": {"notes": ["In 10²¹ V/m², Vzz comes out as +9.48 (asymmetry 0.77) at Ce1, +7.31 (asymmetry 0.68) at Ce2 and +89.3 (asymmetry 0.02) at Pu. That isn't given as a value, since the f shell may be partly filled, and this calculation can't be relied on for which of its orbitals are filled.", "By Löwdin's projections, O1's p orbital along the axis of Vzz holds 1.64 electrons, and the two across it 1.62 each on average; O2's p orbital along the axis of Vzz holds 1.61 electrons, and the two across it 1.62 each on average; O4's p orbital along the axis of Vzz holds 1.63 electrons, and the two across it 1.62 each on average. These counts move charge from anions to cations, so they compare only between sites with like neighbours, and to about 0.03 electron. In our tests an imbalance of under 0.2 electron followed the gradient poorly.", "The remaining notes are on the crystal's structure and ground state.", "The ground state's moments on plutonium are the spins alone, without the orbital moments that spin–orbit coupling brings. The real moments on plutonium, and their order, may be quite different, or they may vanish.", "The magnetic order is undecided, since the lowest states are too close to rank with confidence.", "The electrons with a U may settle in several states, and this is the lowest that a search found in this cell.", "The ground state's Fermi level lies less than 0.1 eV below a gap of about 0.5 eV, with 2 holes between them for every 22 atoms.", "The crystal comes out as a metal with its U, which suits insulators: a U favours moments, and an order of charges or orbitals that would open a gap can be missed."]}, "run_times": {"this_property": ["r²SCAN+U single point with electric field gradients, 2 runs (22 atoms, spin-polarised): 4.7 min (300 k-points) and 5.3 min (512 k-points) on 16 vCPUs (Intel Xeon).", "r²SCAN+U single point (22 atoms, 300 k-points, spin-polarised): 5.4 min on 16 vCPUs (Intel Xeon).", "Together these used 4.1 vCPU-hours."]}}